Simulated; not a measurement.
{"formula": "MgFeO3", "space_group": "R-3", "property": "a calculation that gave no result", "of": {"calculation": "the phonons' Boltzmann equation", "settings": {"functional": "r2SCAN+U", "temperature": 300, "grain": 100}}, "method": {"name": "the phonons' Boltzmann equation, for the crystal as relaxed in r²SCAN+U (U = 2.5 eV on Fe)", "program": "dft"}, "notes": ["The remaining notes are on the crystal's structure and ground state.", "In our tests on oxides, the gap in r²SCAN with a U missed measured ones by 0.5 eV on average, and was about as often too wide as too narrow.", "r²SCAN+U can choose the wrong magnetic order, or give one to a crystal that really has none."], "caution": "The crystal's structure or ground state is in some doubt; see the notes after the results.", "structure": {"cell": {"a": 5.021, "c": 13.714}, "sites": [["Mg", "6c", 0, 0, 0.142], ["Fe", "6c", 0, 0, 0.3482], ["O", "18f", 0.0202, 0.3753, 0.921]], "relaxed_in": "r²SCAN+U (U = 2.5 eV on Fe)", "starting_structure": "a calculated one from the Open Quantum Materials Database"}, "ground_state": {"method": "r²SCAN+U", "program": "dft", "energy_above_hull_meV_per_atom": 105, "magnetic_order": "antiferromagnetic"}, "notes_on_the_results": {"notes": ["The conductivity isn't settled, since in 2 of the first 2 pairs of displaced supercells the electrons settled with other magnetic moments than the crystal's at rest.", "The remaining notes are on the crystal's structure and ground state.", "Another structure of this formula, one from the Materials Project in space group P-1, lies 10 meV per atom below the crystal.", "In its magnetic order, a distortion shifts atoms by up to 0.07 Å, which is averaged out in the structure that is given."]}, "run_times": {"this_calculation": ["Drawing of randomly displaced supercells: 3 s on 4 vCPUs (AMD EPYC).", "r²SCAN+U single point, 4 runs (4 k-points, spin-polarised): from 34 s (120 atoms) to 2.0 min (200 atoms) on 16 vCPUs (AMD EPYC), summing to 5.4 min.", "Together these used 86 vCPU-minutes."]}}